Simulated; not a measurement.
{"formula": "TiNbPt2", "space_group": "P4/mmm", "property": "a calculation that gave no result", "of": {"calculation": "magnetocrystalline anisotropy", "settings": {"functional": "r2SCAN", "self-consistent": false}}, "method": {"name": "magnetocrystalline anisotropy, for the crystal as relaxed in r²SCAN", "program": "dft"}, "notes": ["The remaining notes are on the crystal's structure and ground state.", "r²SCAN can give a metal moments that are too large, or that the real one lacks, and can choose the wrong order."], "caution": "The crystal's structure or ground state is in some doubt; see the notes after the results.", "structure": {"cell": {"a": 2.805, "c": 8.009}, "sites": [["Ti", "1a", 0, 0, 0], ["Nb", "1b", 0, 0, 0.5], ["Pt", "2h", 0.5, 0.5, 0.2433]], "relaxed_in": "r²SCAN", "starting_structure": "a calculated one from the Alexandria database"}, "ground_state": {"method": "r²SCAN", "program": "dft", "energy_above_hull_meV_per_atom": 13, "magnetic_order": "ferromagnetic", "kind_of_order_is_decided_in_this_method": false}, "notes_on_the_results": {"notes": ["The anisotropy is not settled, since the spins' response to spin–orbit coupling could not be solved.", "The remaining notes are on the crystal's structure and ground state.", "The magnetic order is undecided, since the lowest states are too close to rank with confidence."]}, "run_times": {"this_calculation": ["r²SCAN single point with force-theorem magnetic anisotropy, stopped by an error (4 atoms, 845 k-points, spin-polarised): 25 s on 16 vCPUs (Intel Xeon)."]}}